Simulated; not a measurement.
{"material": "Ruddlesden–Popper Ca₂ZrO₄, stress-free", "wanted": "its permittivity, soft modes and gap, as a capacitor's dielectric", "series": ["Ruddlesden–Popper A₂ZrO₄, stress-free: A changes", "Ruddlesden–Popper Ca₂MO₄, stress-free: M changes", "Ruddlesden–Popper Caₙ₊₁ZrₙO₃ₙ₊₁, stress-free: n changes"], "method": "Plane-wave PAW DFT in VASP 6.6.1 (a patched build, r10), at 0 K and without spin, in a neutral periodic cell, Ca₈Zr₄O₁₆. It has a cutoff of 600 eV, mostly the GW potentials, a correction for Pulay stress, and 8 k-points, moved a quarter of a step off Γ. The learned potential PET-MAD searched for distortions from 34 shaken starts, and PBEsol relaxed its lowest minimum. Each functional relaxed the atoms and the lattice itself, and went on downhill wherever a vibration at Γ was unstable, alone or with a strain, whose stiffness was taken from the learned potential. So only distortions with this cell's period were tried. Force constants are by central differences: along all 81 directions in PBEsol, and along the soft and polar ones (11 in r²SCAN+rVV10 and 11 in the LDA) in the others, with PBEsol's between the rest. Optical permittivities and Born charges are by perturbation theory, which VASP doesn't have for meta-GGAs. So each permittivity that is labelled r²SCAN+rVV10 has that functional's structure and forces, but PBEsol's optical part and Born charges on that structure. For fields of 1 MV/cm, the atoms are relaxed at fixed strain under the field's forces on their zero-field Born charges, with the symmetry that the field leaves. Gaps are on a finer mesh through Γ. A hybrid's is for the r²SCAN+rVV10 structure, as PBEsol's gap there plus the hybrid's change from it on a coarse mesh. The dielectric-dependent hybrid is PBE0 with its share of exact exchange set to 1 over PBEsol's mean optical permittivity there.", "definitions": "Permittivities are relative and at fixed strain, for one domain with classical ions at 0 K, and have no part from moving walls, hopping defects or carriers. a, b and c are the conventional axes of the ideal Ruddlesden–Popper structure, as this cell deforms them. Where it shears them, values along a, b and c are along the three perpendicular directions that lie nearest to them. A mean is a third of the trace. A numerical range is for every force constant being 0.1 eV/Å² stiffer or softer, and a permittivity is given as over a value where a direction that carries a dipole is too flat to resolve. The permittivity between two fields is the change in electric displacement over the change in field, each applied to the relaxed cell. An axis's soft mode is the lowest transverse vibration that gives at least a tenth of the ions' permittivity along it, or else the one that gives most. Where several give about a tenth, a slight change in the forces can change which that is. A negative frequency is an imaginary one. A polar distortion is one that allows a polarisation which the ions on their ideal sites wouldn't, and may be only a dopant's off-centring. Shifts are from the nearest ideal sites, less the anions' mean shift. Their polarisation has no part from the electrons, and includes that of the atoms that move around a dopant or vacancy, which isn't ferroelectricity. Space groups hold within 0.012 Å, and coordinations are Hoppe's effective ones. A cell's framework is the bonds of the cations on Zr's sites, up to 1.3 times each one's mean length. The cell counts as its phase while it keeps most of the ideal framework's bonds, gains few others, and keeps roughly its shape, so it may be tilted, distorted, or rebuilt around a dopant.", "known_errors": ["Against measurements, where the first method is judged by marks that were set beforehand. In these checks alone, a cell with any polar distortion counts as having a 1/ε of 0, since none of the measured crystals is ferroelectric.", "1/ε of zirconates, hafnates, scandates and like perovskites at room temperature, in r²SCAN+rVV10, PBEsol and the LDA: 22 values are off by a mean 10%, 13% and 11%, or with signs −2.5%, −8% and −2.3% (mark 20%). That passes.", "1/ε between undoped oxides or their axes, in r²SCAN+rVV10, PBEsol and the LDA: 20 changes are off by 23%, 24% and 26% of their mean size (mark 50%); the sign is right in 20, 20 and 20 of 20 (mark 80%). That passes. Scored again afterwards, with each polar cell's own permittivity: 20 changes are off by 24%, 26% and 26% of their mean size; the sign is right in 20, 19 and 20 of 20.", "The permittivity in a field has no check against measurements for such oxides.", "Undoped oxides' soft modes at room temperature, in r²SCAN+rVV10, PBEsol and the LDA: 11 values are off by a mean 17%, 27% and 15%, or with signs −14%, −27% and −9% (mark 15%). That misses.", "Undoped oxides' lattice constants at room temperature, in r²SCAN+rVV10, PBEsol and the LDA: 12 values are off by a mean 0.2%, 0.3% and 1.2%, or with signs −0.2%, −0.3% and −1.2% (mark 0.5%). That passes.", "Undoped oxides' optical permittivity, which for the first method is PBEsol's on its structure, in r²SCAN+rVV10, PBEsol and the LDA: 7 values are off by a mean 15%, 16% and 15%, or with signs 15%, 16% and 15% (mark 10%). That misses.", "Undoped oxides' gaps, mostly optical ones, in HSE06, the dielectric-dependent hybrid, r²SCAN+rVV10, PBEsol and the LDA: 18 values are off by a mean 8%, 6%, 29%, 42% and 40%, or with signs −2.6%, 3.0%, −29%, −42% and −40% (mark 10%); 11 changes are off by 38%, 20%, 38%, 48% and 43% of their mean size (mark 50%); the sign is right in 10, 11, 10, 9 and 10 of 11 (mark 80%). That passes.", "A ferroelectric cell's permittivity is that of one frozen domain. So a dopant or strain that makes it more polar can lower it here, and yet raise it at room temperature, by bringing the Curie point nearer. No such permittivity has a check against measurements.", "A finer k-mesh moved a soft mode's force constant by up to 0.1 eV/Å² in rutile, anatase and SrTiO₃, which is about 3% of a permittivity of 100, and 30% of one of 1,000. Equivalent axes can differ by as much. Four cases were repeated whole on finer meshes, which moved their gaps by under 1%.", "In the first 63 repeats in Quantum ESPRESSO, with other potentials, PBEsol's 1/ε differed by a median 3%. Soft crystals differed more: KTaO₃'s permittivity was about 330 here and 2,500 there, and BaO's 109 and 75.", "The learned potential slightly favours polar forms. Of the first 135 cells that were searched again from another seed, two ended lower, by 1 and 4 meV per formula unit. "], "static_permittivity_along_a_b_c": {"r²SCAN+rVV10": [22.7, 22.7, 14.9], "PBEsol": [24.7, 24.7, 15.7], "LDA": [22.5, 22.5, 15.3]}, "mean_static_permittivity": {"r²SCAN+rVV10": 20.1, "PBEsol": 21.7, "LDA": 20.1}, "principal_static_permittivities": {"r²SCAN+rVV10": [14.9, 22.2, 23.2], "PBEsol": [15.7, 24.2, 25.1], "LDA": [15.3, 22.1, 22.9]}, "optical_permittivity_along_a_b_c": {"PBEsol on the r²SCAN+rVV10 structure": [4.21, 4.21, 4.1], "PBEsol": [4.21, 4.21, 4.1], "LDA": [4.23, 4.23, 4.12]}, "along b (the most polarisable axis in PBEsol)": {"static_permittivity's_numerical_range": {"r²SCAN+rVV10": [22.3, 23.2], "PBEsol": [24.1, 25.3], "LDA": [22.0, 23.0]}, "permittivity_between_fields_of_±1_MV_per_cm": {"r²SCAN+rVV10": 22.7, "PBEsol": 24.5, "LDA": 22.8}, "polarisation_gained_in_each_field_uC_per_cm2": {"r²SCAN+rVV10": [1.92, 1.92], "PBEsol": [2.08, 2.08], "LDA": [1.93, 1.93]}, "energy_stored_in_each_field_J_per_cm3": {"r²SCAN+rVV10": [0.96, 0.96], "PBEsol": [1.03, 1.03], "LDA": [0.97, 0.97]}}, "soft_mode_along_a_b_c_per_cm": {"r²SCAN+rVV10": [104, 104, 199], "PBEsol": [97, 97, 193], "LDA": [100, 100, 199]}, "its_share_of_the_ions'_permittivity": {"r²SCAN+rVV10": [0.12, 0.12, 0.27], "PBEsol": [0.12, 0.12, 0.3], "LDA": [0.13, 0.13, 0.27]}, "the_cell's_lowest_and_highest_optical_vibration_per_cm": {"PBEsol": [80, 722]}, "gap_eV": {"r²SCAN+rVV10": 4.47, "PBEsol": 3.93, "LDA": 3.94, "HSE06": 5.6, "dielectric-dependent hybrid": 6.26}, "dielectric-dependent_hybrid's_share_of_exact_exchange": 0.24, "space_group": {"r²SCAN+rVV10": "Pbca", "PBEsol": "Pbca", "LDA": "Pbca"}, "a_b_c_A": {"r²SCAN+rVV10": [4.05, 4.05, 11.768], "PBEsol": [4.043, 4.043, 11.738], "LDA": [4.006, 4.006, 11.594]}, "angles_deg": {"r²SCAN+rVV10": [90.0, 90.0, 91.5], "PBEsol": [90.0, 90.0, 91.4], "LDA": [90.0, 90.0, 91.6]}, "volume_per_formula_unit_A3": {"r²SCAN+rVV10": 96.5, "PBEsol": 95.88, "LDA": 93.0}, "mean_polar_shift_of_Zr_along_a_b_c_A": {"r²SCAN+rVV10": [0.0, 0.0, 0.0], "PBEsol": [0.0, 0.0, 0.0], "LDA": [0.0, 0.0, 0.0]}, "mean_angle_at_the_anions_that_join_octahedra_deg": {"r²SCAN+rVV10": 146.6, "PBEsol": 146.5, "LDA": 145.8}, "what_explains_them_in_r²SCAN+rVV10": {"by_element": {"Ca": {"mean_bond_A": 2.352, "shortest_bond_A": 2.244, "coordination": 5.2, "largest_shift_A": 0.37, "mean_PBEsol_born_charge_along_a_b_c_e": [2.31, 2.31, 2.51]}, "Zr": {"mean_bond_A": 2.104, "shortest_bond_A": 2.084, "coordination": 6.0, "largest_shift_A": 0.0, "mean_PBEsol_born_charge_along_a_b_c_e": [5.69, 5.69, 4.88]}, "O": {"largest_shift_A": 0.65, "mean_PBEsol_born_charge_along_a_b_c_e": [-2.58, -2.58, -2.47]}}, "framework's_bonds": {"ideal": 24, "lost": 0, "new": 0}, "valence_edge": {"over_the_mean_potential_at_the_oxygen_cores_eV": 121.31, "elements'_shares": {"O": 0.94, "Ca": 0.05}}, "conduction_edge": {"over_the_mean_potential_at_the_oxygen_cores_eV": 125.79, "elements'_shares": {"Zr": 0.82, "Ca": 0.12, "O": 0.05}}}, "wholly_in_r²SCAN+rVV10": {"method": "The same structure and force constants, with r²SCAN+rVV10's own optical permittivity and Born charges, from finite fields on a k-mesh of their own. In tests in PBEsol, such meshes made the optical permittivity 2 to 3% too low.", "static_permittivity_along_a_b_c": [22.0, 22.0, 14.5], "optical_permittivity_along_a_b_c": [3.86, 3.86, 3.8]}, "r²SCAN+rVV10_structure": {"cell_A": [[3.996, 3.996, 0.0], [4.104, -4.104, 0.0], [0.0, 0.0, -11.768]], "fractional_positions": {"Ca": "0.9908 0.4419 0.1554; 0.0092 0.5581 0.8446; 0.5092 0.9419 0.1554; 0.4908 0.0581 0.8446; 0.9908 0.0581 0.6554; 0.0092 0.9419 0.3446; 0.5092 0.5581 0.6554; 0.4908 0.4419 0.3446", "Zr": "0.0000 0.5000 0.5000; 0.5000 0.0000 0.5000; 0.0000 0.0000 0.0000; 0.5000 0.5000 0.0000", "O": "0.8984 0.4546 0.6688; 0.1016 0.5454 0.3312; 0.3047 0.3025 0.5362; 0.8984 0.0454 0.1688; 0.1016 0.9546 0.8312; 0.6016 0.9546 0.6688; 0.3984 0.0454 0.3312; 0.3047 0.1975 0.0362; 0.1953 0.8025 0.5362; 0.1953 0.6975 0.0362; 0.8047 0.1975 0.4638; 0.6953 0.6975 0.4638; 0.6016 0.5454 0.1688; 0.3984 0.4546 0.8312; 0.6953 0.8025 0.9638; 0.8047 0.3025 0.9638"}}, "run_times": ["a search with the learned potential PET-MAD, 3 runs (16 to 28 atoms): 34 to 101 s each on 16 vCPUs (AMD EPYC).", "PBEsol relaxation in VASP, 6 runs (16 to 28 atoms): 86 to 169 s each on 16 vCPUs (AMD EPYC, Intel Xeon).", "PBEsol forces on displaced atoms in VASP, 5 runs (16 to 28 atoms): 248 to 1,068 s each on 16 vCPUs (AMD EPYC, Intel Xeon).", "r²SCAN+rVV10 relaxation in VASP, 3 runs (16 to 28 atoms): 686 to 1,018 s each on 16 vCPUs (AMD EPYC).", "PBEsol permittivity and Born charges by perturbation theory in VASP, 4 runs (16 to 28 atoms): 528 to 1,826 s each on 16 vCPUs (AMD EPYC, Intel Xeon).", "r²SCAN+rVV10 forces on displaced atoms in VASP, 5 runs (16 to 28 atoms): 694 to 871 s each on 16 vCPUs (AMD EPYC).", "r²SCAN+rVV10 relaxation under constant forces in VASP (28 atoms): 1,096 s on 16 vCPUs (AMD EPYC).", "r²SCAN+rVV10 levels on a fine mesh in VASP (28 atoms): 404 s on 16 vCPUs (AMD EPYC).", "PBEsol relaxation under constant forces in VASP (28 atoms): 251 s on 16 vCPUs (AMD EPYC).", "PBEsol levels on a fine mesh in VASP, 4 runs (16 to 28 atoms): 126 to 245 s each on 16 vCPUs (AMD EPYC).", "LDA relaxation in VASP, 3 runs (16 to 28 atoms): 154 to 216 s each on 16 vCPUs (AMD EPYC).", "LDA forces on displaced atoms in VASP, 3 runs (16 to 28 atoms): 131 to 707 s each on 16 vCPUs (AMD EPYC).", "LDA permittivity and Born charges by perturbation theory in VASP (28 atoms): 1,074 s on 16 vCPUs (Intel Xeon).", "LDA relaxation under constant forces in VASP (28 atoms): 251 s on 16 vCPUs (AMD EPYC).", "LDA levels on a fine mesh in VASP (28 atoms): 172 s on 16 vCPUs (AMD EPYC).", "HSE06 single point in VASP, 3 runs (16 to 28 atoms): 238 to 881 s each on 32 vCPUs (AMD EPYC, Intel Xeon).", "dielectric-dependent hybrid single point in VASP (28 atoms): 1,054 s on 32 vCPUs (AMD EPYC).", "r²SCAN+rVV10 permittivity and Born charges in finite fields in VASP (28 atoms): 2,446 s on 32 vCPUs (AMD EPYC)."]}